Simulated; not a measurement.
{"formula": "CoGaIO6", "space_group": "P-31c", "property": "altermagnetism and spin splitting", "method": {"name": "r²SCAN", "program": "dft", "known_error": "Its classing of a given order agreed with a second analysis for all 137 antiferromagnets in our tests, and r²SCAN overstated the largest splitting by 40% in the one metal that we set against photoemission (Yang et al., arXiv:2405.12575)."}, "notes": ["These values belong to the calculated collinear order, which may well not be the real one, and another order would have others.", "In the calculated order, spins are opposed in all of the Co–Co pairs at 4.45 Å and in none at 5.02 Å. The real crystal's pattern can be another.", "The remaining notes are on the crystal's structure and ground state.", "r²SCAN can choose the wrong magnetic order, or give one to a crystal that really has none."], "caution": "The crystal's structure or ground state is in some doubt; see the notes after the results.", "structure": {"cell": {"a": 5.022, "c": 8.902}, "sites": [["Co", "2b", 0, 0, 0], ["Ga", "2c", "1/3", "2/3", 0.25], ["I", "2d", "2/3", "1/3", 0.25], ["O", "12i", 0.0127, 0.3596, 0.6328]], "relaxed_in": "r²SCAN", "starting_structure": "a calculated one from the Alexandria database"}, "values": {"is_altermagnet": true, "largest_spin_moment_within_a_sphere_μB": 2.62, "wave_type": "g", "mean_splitting_in_the_top_1_eV_of_filled_states_eV": 0.008, "mean_splitting_in_the_bottom_1_eV_of_empty_states_eV": 0.006, "largest_splitting_in_those_filled_states_eV": 0.082, "is_clearly_below_other_sorts_of_order": null, "best_other_order_less_best_altermagnet_meV_per_magnetic_atom": 3.8}, "ground_state": {"method": "r²SCAN", "program": "dft", "energy_above_hull_meV_per_atom": 86, "magnetic_order": "antiferromagnetic"}, "notes_on_the_results": {"notes": ["It is an altermagnet, of g-wave type. No translation or inversion takes one spin's atoms to the other's, but a twofold rotation does. So the two spins' bands are split, with a sign that changes across four surfaces through Γ. Of the orders that were searched, the best that isn't an altermagnet lies 3.8 meV per Co higher. That compares the best order of each sort on the structure and k-points of the search's rougher runs, and so leaves out what each gains by relaxing. An order that alternates from cell to cell is no altermagnet. For each of the 3 distinct ways to double the cell, the one that is most like this order was also run, with no atom moved from this order's own relaxed structure. The lowest of those, which alternates across the (001) planes, lies 6.2 meV per Co higher. The energy that is given for the best other order counts the lowest of the doubled cells too.", "The splittings leave out spin–orbit coupling, and are between each band and the same band of the other spin at its k-point. A mean splitting is over a mesh of 1,009 k-points that is skewed to keep off the planes where symmetry allows no splitting. The largest splitting found in the top 1 eV of the filled states is 0.082 eV, between −1.08 and −0.99 eV from the valence top, at a point near k = (0.39, −0.08, 0.12). Bands are paired in order of energy, which understates a splitting where they cross. Here k is in the reciprocal axes of the conventional cell.", "The remaining notes are on the crystal's structure and ground state.", "Without a U, the gap in r²SCAN of a compound with moments on an open d shell can be several times too narrow."]}, "run_times": {"this_property": ["r²SCAN single point with band energies (18 atoms, 320 k-points, bands at 504 k-points, spin-polarised): 55 s on 16 vCPUs (Intel Xeon).", "r²SCAN single point, 4 runs (spin-polarised): from 6 s (18 atoms, 144 k-points) to 45 s (36 atoms, 72 k-points) on 16 vCPUs, summing to 1.7 min.", "Together these used 42 vCPU-minutes."]}}